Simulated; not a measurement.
{"formula": "Sc4GaTe2Se", "space_group": "P2/m", "property": "plasma frequency and Fermi velocity", "method": {"name": "r²SCAN", "program": "The DFT code and BoltzTraP2 26.3.1", "known_error": "In our tests on 28 metals, its plasma frequencies missed the measured ones by 13% in the median and were mostly too high, most of all in the magnets Fe and FeSn, at 1.7 and 2.6 times the measured."}, "notes": ["BoltzTraP2 interpolated the bands from 298 irreducible k-points. The sums over the Fermi surface are at 300 K, without spin–orbit coupling. The plasma frequency is Drude's, unscreened. All electrons are taken to have one mean free path λ, which isn't calculated. Correlations that make electrons heavier are left out."], "structure": {"cell": {"a": 6.962, "b": 4.003, "c": 7.056, "beta": 108.97}, "sites": [["Sc", "2m", 0.2492, 0, 0.7814], ["Sc", "2n", 0.2313, 0.5, 0.2198], ["Ga", "1a", 0, 0, 0], ["Te", "1f", 0, 0.5, 0.5], ["Te", "1g", 0.5, 0, 0.5], ["Se", "1e", 0.5, 0.5, 0]], "relaxed_in": "r²SCAN", "starting_structure": "a calculated one from the Alexandria database"}, "values": {"plasma_frequency_eV": 3.17, "rms_fermi_velocity_1e5_m_per_s": 4.96, "resistivity_times_mean_free_path_1e-16_ohm_m2": 25.1, "lowest_plasma_frequency_eV": 2.75, "highest_plasma_frequency_eV": 3.45, "resistivity_times_mean_free_path_along_best_axis_1e-16_ohm_m2": 21.4, "resistivity_times_mean_free_path_along_worst_axis_1e-16_ohm_m2": 30.8}, "ground_state": {"method": "r²SCAN", "program": "dft", "energy_above_hull_meV_per_atom": 34, "magnetic_order": "none"}, "notes_on_the_results": {"notes": ["The plasma frequency is 3.45 eV along b, 3.27 at 9° from a and 2.75 at 9° from the normal to the ab plane, with a root mean square of 3.17. On their own k-mesh, these sums have 0.36 states per eV and atom at the Fermi level.", "The resistivity times λ is 21.4 × 10⁻¹⁶ Ω m² along b, 24.7 along a and 30.8 normal to the ab plane, with a harmonic mean of 25.1."]}, "run_times": {"this_property": ["r²SCAN single point with band energies, 3 runs (8 atoms, 240 k-points): from 10 s (bands at 113 k-points) to 13 s (bands at 320 k-points) on 16 vCPUs (AMD EPYC), summing to 34 s.", "BoltzTraP2, band interpolation and Boltzmann transport, 2 runs (8 atoms, 5 bands): 2 s (113 irreducible k-points) and 3 s (298 irreducible k-points) on 4 vCPUs (AMD EPYC).", "Together these used 9.4 vCPU-minutes."]}}